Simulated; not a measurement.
{"formula": "C4H6O2S4", "space_group": "P-1", "property": "orbital make-up of the electronic states", "method": {"name": "r²SCAN+rVV10, with Löwdin's projections of the states", "program": "our DFT code", "known_error": "In our tests on 61 crystals, our DFT code and VASP agreed within 0.05 eV on a centre and 1 point on a share nine times in ten, but another choice of orbitals often changes a share by 10 to 60% of itself, and typically moves a centre by 0.1 eV, or by 0.3 for an early metal's d and 0.7 for a metal's p."}, "notes": ["Our DFT code projects the states on free atoms' orbitals, made orthogonal by Löwdin's method, and our own script averages over energy, so counts and shares are approximate.", "A shell's centre is the mean energy of the middle 80% of its filled states, over all its element's atoms, and its marks are the means around their 10% and 90% points. Its count includes its share of the bonds, so a formally empty shell has one too.", "Energies are from the valence-band top, and states are counted down to −12 eV. A shell may have gaps between its marks, so its centre is a mean and needn't be a level. Weight in a distant band can pull a mark far out, and the centre too.", "The shares of the highest filled and the lowest empty state are means over any states that are degenerate with them. Those within 0.3 eV can differ, since a flatter band nearby can outweigh that state.", "The rest of the states lies in shells that aren't named, such as most elements' outer s, or in no orbital, as between the atoms.", "The remaining notes are on the crystal's structure and ground state.", "In a crystal of molecules, the gap in r²SCAN+rVV10 was typically 35 to 45% narrower than by G₀W₀ in our tests."], "caution": "Some of these results are doubtful; see the notes after them.", "structure": {"cell": {"a": 5.252, "b": 8.639, "c": 9.753, "alpha": 110.97, "beta": 92.48, "gamma": 100.9}, "sites": [["C", "2i", 0.0253, 0.1742, 0.2562], ["C", "2i", 0.2258, 0.5911, 0.7654], ["C", "2i", 0.3559, 0.7237, 0.4321], ["C", "2i", 0.4402, 0.2621, 0.8114], ["H", "2i", 0.0645, 0.5346, 0.8112], ["H", "2i", 0.1956, 0.5389, 0.6449], ["H", "2i", 0.1826, 0.7578, 0.3961], ["H", "2i", 0.338, 0.5867, 0.3858], ["H", "2i", 0.4089, 0.5705, 0.8047], ["H", "2i", 0.3872, 0.7701, 0.5524], ["O", "2i", 0.186, 0.2952, 0.3397], ["O", "2i", 0.3607, 0.6362, 0.1238], ["S", "2i", 0.0958, 0.9684, 0.2219], ["S", "2i", 0.2042, 0.2043, 0.9235], ["S", "2i", 0.2648, 0.8188, 0.8344], ["S", "2i", 0.357, 0.1697, 0.6191]], "relaxed_in": "r²SCAN+rVV10", "starting_structure": "a measured one from the Crystallography Open Database"}, "values": {"filled_shells": {"C 2p": {"electrons_per_atom": 2.7, "centre_eV": -5.03, "lower_mark_eV": -8.0, "upper_mark_eV": -3.0}, "H 1s": {"electrons_per_atom": 0.7, "centre_eV": -5.62, "lower_mark_eV": -11.4, "upper_mark_eV": -2.8}, "O 2p": {"electrons_per_atom": 4.5, "centre_eV": -3.81, "lower_mark_eV": -6.8, "upper_mark_eV": -0.6}, "S 3p": {"electrons_per_atom": 3.9, "centre_eV": -2.78, "lower_mark_eV": -7.2, "upper_mark_eV": -0.3}}, "shares_within_0.3_eV_of_the_valence_band_top_percent": {"S 3p": 76, "O 2p": 16, "C 2p": 4, "H 1s": 2, "the rest": 2}, "shares_within_0.3_eV_of_the_conduction_band_bottom_percent": {"S 3p": 35, "C 2p": 33, "O 2p": 17, "H 1s": 1, "the rest": 14}, "shares_of_the_highest_filled_state_percent": {"S 3p": 81, "O 2p": 12, "C 2p": 3, "H 1s": 2, "the rest": 2}, "shares_of_the_lowest_empty_state_percent": {"C 2p": 44, "O 2p": 22, "S 3p": 20, "H 1s": 2, "the rest": 13}}, "ground_state": {"method": "r²SCAN+rVV10", "program": "our DFT code", "energy_above_hull_meV_per_atom": 158, "magnetic_order": "none"}, "notes_on_the_results": {"notes": ["What a shell has below the lowest energy that is counted, as in the 2s bands of N, O and F, is left out, so its count can be short. That limit may run through a band here, so the marks and centres of H 1s may depend on it."]}, "run_times": {"this_property": ["Our DFT code, r²SCAN+rVV10 single point with density of states (32 atoms, 60 k-points, 462-point k-mesh for the density of states): 59 s on 16 vCPUs (AMD EPYC)."]}}